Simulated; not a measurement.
{"formula": "Tl3TiSb3S8", "space_group": "R-3m", "property": "Bader charges", "method": {"name": "r²SCAN+rVV10, with Bader's analysis of the density", "program": "our DFT code", "known_error": "In our tests on over 100 crystals, our DFT code's and VASP's mean charges of an element differed by 0.01 e in the median, and by about 0.3 e at most, in perchlorates, where our DFT code's match a calculation with all the electrons."}, "notes": ["A Bader charge is not an oxidation state: in a salt it's usually smaller, and in an alloy it also counts how the atoms share the space.", "Our own script averages the atoms' charges, and gives any maximum of the density on a bond between two like atoms of a non-metal or metalloid to those atoms.", "The values leave out spin–orbit coupling.", "The remaining notes are on the crystal's structure and ground state.", "With spin–orbit coupling a gap in r²SCAN+rVV10 is usually too narrow, so it needn't be nearer the real one than the gap without."], "caution": "The crystal's structure or ground state is in some doubt; see the notes after the results.", "structure": {"cell": {"a": 7.738, "c": 22.273}, "sites": [["Tl", "9d", 0.5, 0, 0.5], ["Ti", "3a", 0, 0, 0], ["Sb", "9e", 0.5, 0, 0], ["S", "6c", 0, 0, 0.2634], ["S", "18h", 0.1532, 0.8468, 0.063]], "relaxed_in": "r²SCAN+rVV10", "starting_structure": "a calculated one from the Alexandria database"}, "values": {"mean_charges_e": {"Tl": 0.63, "Ti": 1.84, "Sb": 1.32, "S": -0.96}, "mean_basin_volumes_Å3": {"Tl": 29.6, "Ti": 9.5, "Sb": 19.6, "S": 27.2}}, "ground_state": {"method": "r²SCAN+rVV10", "program": "our DFT code", "energy_above_hull_meV_per_atom": 40, "magnetic_order": "none"}, "notes_on_the_results": {"notes": ["The basins leave out 3% of the cell, where the density is under 0.001 electrons per bohr³.", "The remaining notes are on the crystal's structure and ground state.", "In r²SCAN+rVV10, a gap as narrow as this crystal's is often half the real one, or less."]}, "run_times": {"this_property": ["Our DFT code, r²SCAN+rVV10 single point with Bader charges (15 atoms, 100 k-points): 50 s on 4 vCPUs (Intel Xeon)."]}}